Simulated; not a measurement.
{"formula": "BaRhZn2", "space_group": "R-3m", "property": "Bader charges", "method": {"name": "r²SCAN, with Bader's analysis of the density", "program": "our DFT code", "known_error": "In our tests on over 100 crystals, our DFT code's and VASP's mean charges of an element differed by 0.01 e in the median, and by about 0.3 e at most, in perchlorates, where our DFT code's match a calculation with all the electrons."}, "notes": ["A Bader charge is not an oxidation state: in a salt it's usually smaller, and in an alloy it also counts how the atoms share the space.", "Our own script averages the atoms' charges, and gives any maximum of the density on a bond between two like atoms of a non-metal or metalloid to those atoms.", "Electrons between the atoms, as in an electride, count as an atom's unless the density has a maximum there."], "values": {"mean_charges_e": {"Ba": 1.22, "Rh": -1.08, "Zn": -0.07}, "mean_basin_volumes_Å3": {"Ba": 29.9, "Rh": 27.3, "Zn": 18.3}}, "structure": {"cell": {"a": 4.351, "c": 17.174}, "sites": [["Ba", "3a", 0, 0, 0], ["Rh", "3b", 0, 0, 0.5], ["Zn", "6c", 0, 0, 0.192]], "relaxed_in": "r²SCAN", "starting_structure": "a calculated one from the Alexandria database"}, "ground_state": {"method": "r²SCAN", "program": "our DFT code", "energy_above_hull_meV_per_atom": 23, "magnetic_order": "none"}, "notes_on_the_results": {"notes": ["The remaining notes are on the crystal's structure and ground state.", "Another structure of this formula, one from Alexandria in space group Cmcm, lies 11 meV per atom below the crystal."]}, "run_times": {"this_property": ["Our DFT code, r²SCAN single point with Bader charges (4 atoms, 2,560 k-points): 17 s on 4 vCPUs (AMD EPYC)."]}}